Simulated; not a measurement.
{"formula": "Zn2ScSbO6", "space_group": "R3", "property": "surface energy and band edges", "of": {"face": "(1 0 -1 7)", "terminations": ["O (out of ScO), with Zn at 0.11 Å and O at 0.68 Å beneath it as cut", "O, with Sc (out of ScO) at 0.32 Å and O at 0.58 Å beneath it as cut"]}, "method": {"name": "r²SCAN on a slab, with HSE06 for the band edges that are marked so", "program": "dft", "known_error": "We haven't tested such a face's values against measurement."}, "notes": ["The cut isn't flat, but goes round some atoms.", "The slab's two sides differ, so its energy and stress are their means, and any pair of numbers is in the order of the terminations.", "The slab is bare and stoichiometric. A learned potential (PET-OMat) chose its cut and starting positions, from which r²SCAN relaxed it, with its middle held. A reconstruction may have been missed.", "The values leave out spin–orbit coupling.", "The remaining notes are on the crystal's structure and ground state.", "The gap in r²SCAN is typically 20 to 30% too narrow, by our tests."], "caution": "Some of these results are doubtful; see the notes after them.", "values": {"mean_surface_energy_J_per_m2": 1.47, "ionisation_energy_eV": null, "electron_affinity_eV": null, "mean_tensile_surface_stress_averaged_over_directions_N_per_m": 0.2, "outer_atoms_move_out_from_slab_middle_A": [{"O": -0.05}, {"O": -0.01}]}, "structure": {"cell": {"a": 5.23, "c": 14.038}, "sites": [["Zn", "3a", 0, 0, 0], ["Zn", "3a", 0, 0, 0.4947], ["Sc", "3a", 0, 0, 0.2173], ["Sb", "3a", 0, 0, 0.7124], ["O", "9b", 0.0327, 0.3396, 0.7845], ["O", "9b", 0.0414, 0.6777, 0.2891]], "relaxed_in": "r²SCAN", "starting_structure": "a calculated one, made by putting other elements into a structure from the Materials Project or the Crystallography Open Database and relaxing it with the learned potential PET-OMat", "slab": {"atoms": 90, "thickness_A": 16.5, "surface_cell": {"a": 5.23, "b": 11.85, "gamma": 102.7}}}, "ground_state": {"method": "r²SCAN", "program": "dft", "energy_above_hull_meV_per_atom": 8, "magnetic_order": "none"}, "notes_on_the_results": {"notes": ["Once relaxed, the slab seems to have an electric field inside, which tilts its levels from one face to the other. So its levels are unreliable, and aren't given as values.", "The slab has a gap of at most 0.8 eV, because its faces have states of their own or charge passes between them. Moments or a larger reconstruction could widen the gap and lower the energy.", "The surface stress isn't converged with thickness: a thinner slab gives 0.6 N/m.", "The cut breaks 11.6 Zn–O (2.33 to 2.37 Å), 8.3 Sc–O (2.07 to 2.16 Å) and 3.3 Sb–O (1.98 to 2.00 Å) bonds per nm², for the two new faces together."]}, "run_times": {"this_property": ["The learned potential PET-OMat, first guess at the structure, which DFT may not use (10 atoms): 8 s on 4 vCPUs (AMD EPYC).", "The learned potential PET-OMat, screening and relaxations of candidate slabs, 6 runs (at most 128 atoms): from 63 s (1 face) to 7.4 min (14 faces) on 16 vCPUs, summing to 16 min.", "r²SCAN single point, 19 runs: from 7 s (10 atoms, 342 k-points) to 11 min (120 atoms, 48 k-points, cell with vacuum) on 16 vCPUs, summing to 36 min.", "r²SCAN single point, 4 runs: from 12 s (10 atoms, 96 k-points) to 34 s (40 atoms, 6 k-points, cell with vacuum) on 4 vCPUs (Intel Xeon), summing to 71 s.", "r²SCAN single point, 6 runs: from 8 s (10 atoms, 120 k-points) to 2.6 min (60 atoms, 8 k-points, cell with vacuum) on 4 vCPUs, summing to 6.4 min.", "r²SCAN relaxation in a fixed cell (40 atoms, 9 k-points, cell with vacuum, 6 steps): 1.7 min on 4 vCPUs (Intel Xeon Platinum 8488C).", "r²SCAN relaxation in a fixed cell (60 atoms, 8 k-points, cell with vacuum, 7 steps): 52 s on 16 vCPUs (AMD EPYC).", "r²SCAN relaxation in a fixed cell, 2 runs (cell with vacuum): 50 s (60 atoms, 9 k-points, 7 steps) and 98 s (90 atoms, 8 k-points, 8 steps) on 16 vCPUs (Intel Xeon).", "r²SCAN single point with band energies, 2 runs (cell with vacuum): 74 s (60 atoms, 12 k-points, bands at 29 k-points) and 2.4 min (90 atoms, 18 k-points, bands at 22 k-points) on 16 vCPUs (Intel Xeon).", "r²SCAN single point with band energies (10 atoms, 4×4×4 k-mesh, bands at 1 k-point): 4 s on 4 vCPUs (Intel Xeon).", "HSE06 single point with band energies (10 atoms, 4×4×4 k-mesh, bands at 1 k-point): 12 s on 16 vCPUs (AMD EPYC).", "HSE06 single point, 2 runs (cell with vacuum): 33 s (40 atoms, 6 k-points) and 2.9 min (60 atoms, 8 k-points) on 16 vCPUs.", "Together these used 17 vCPU-hours.", "These runs were for 6 cuts of its faces together."]}}